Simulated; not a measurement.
{"formula": "NaLiPu2Se4", "space_group": "Cmcm", "property": "Bader charges", "method": {"name": "r²SCAN+rVV10, with Bader's analysis of the density", "program": "our DFT code", "known_error": "In our tests on over 100 crystals, our DFT code's and VASP's mean charges of an element differed by 0.01 e in the median, and by about 0.3 e at most, in perchlorates, where our DFT code's match a calculation with all the electrons."}, "notes": ["Sites are numbered by element in the order of the structure's list, and are given only where an element's atoms differ by 0.05 e or more.", "A Bader charge is not an oxidation state: in a salt it's usually smaller, and in an alloy it also counts how the atoms share the space.", "Our own script averages the atoms' charges, and gives any maximum of the density on a bond between two like atoms of a non-metal or metalloid to those atoms.", "The values leave out spin–orbit coupling.", "The remaining notes are on the crystal's structure and ground state.", "A partly filled 5f shell has several states in r²SCAN, and a calculation can end in one that is up to 0.1 eV per atom above the lowest, with another gap and another ranking of the magnetic orders.", "r²SCAN puts the filled 5f levels of plutonium too high and the empty ones too low, so the real gap may be much wider than r²SCAN's.", "With spin–orbit coupling a gap in r²SCAN+rVV10 is usually too narrow, so it needn't be nearer the real one than the gap without.", "r²SCAN+rVV10 can choose the wrong magnetic order, or give one to a crystal that really has none."], "caution": "The crystal's structure or ground state is in some doubt; see the notes after the results.", "structure": {"cell": {"a": 4.197, "b": 13.719, "c": 14.525}, "sites": [["Na", "4c", 0, 0.1098, 0.25], ["Li", "4c", 0, 0.8452, 0.25], ["Pu", "8f", 0, 0.3672, 0.063], ["Se", "4a", 0, 0, 0], ["Se", "4c", 0, 0.4468, 0.25], ["Se", "8f", 0, 0.2679, 0.6157]], "relaxed_in": "r²SCAN+rVV10", "starting_structure": "a calculated one from the Alexandria database"}, "values": {"mean_charges_e": {"Na": 0.89, "Li": 0.87, "Pu": 1.72, "Se": -1.3}, "charges_of_unlike_sites_e": {"Se1": -1.22, "Se2": -1.4, "Se3": -1.29}, "mean_basin_volumes_Å3": {"Na": 11.2, "Li": 3.5, "Pu": 21.5, "Se": 37.9}}, "ground_state": {"method": "r²SCAN+rVV10", "program": "our DFT code", "energy_above_hull_meV_per_atom": 58, "magnetic_order": "antiferromagnetic"}, "notes_on_the_results": {"notes": ["The remaining notes are on the crystal's structure and ground state.", "The ground state's moments on plutonium are the spins alone, without the orbital moments that spin–orbit coupling brings. The real moments on plutonium, and their order, may be quite different, or they may vanish.", "In rougher runs, whose k-points may differ, another magnetic order lies only 0.2 meV per Pu above the one that is given, and has a gap in r²SCAN+rVV10 that is about 0.3 eV narrower."]}, "run_times": {"this_property": ["Our DFT code, r²SCAN+rVV10 single point with Bader charges (16 atoms, 240 k-points, spin-polarised): 5.0 min on 16 vCPUs (Intel Xeon)."]}}